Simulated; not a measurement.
{"material": "Ni(111) on Si-ended Mo₅Si₃(110) (W₅Si₃ structure)", "family": "metal films on ceramics with which they would react", "design": {"metal": "Ni(111)", "substrate": "Mo5Si3(110):Si"}, "interface": "Ni(111) on Si-ended Mo₅Si₃(110) (W₅Si₃ structure)", "metal_structure": "fcc", "model": "A clean film on a clean face, at 0 K. It is strained to a common cell with at least six of its atoms to a layer, and never to a smaller one or a multiple of that, even where the two lattices match, so it usually meets the face at many different sites. The work of adhesion is the work to part them, or twice the metal's surface energy if that is less. The contact angle follows from it by the Young–Dupré equation.", "method": "r²SCAN+rVV10 with PAW at 450 eV, in the DFT code. The learned potential PET-MAD searched for the face's reconstruction and the film's placing, and DFT relaxed the lowest that it found, with the ceramic's lower half held and the film's outer layers rigid. There is no dipole correction. Each material's crystal and surface energy, and an insulator's band edges, were calculated once beforehand, and aren't among this design's timed runs.", "check_against_measurements": {"summary": "This method failed its check. On 45 pairs that would react, changes in the work of adhesion were 1.3 J/m² from those of liquid drops, mostly read at second hand, where 0.45 was allowed and predicting none gives 0.94. Under half of the large changes had the right sign. The drops' works were divided by 0.78, for temperature. A real drop lies on the products of its reaction, while this film lies on the unreacted crystal. The angle was not scored, and the height and any barrier are unchecked.", "properties": {}}, "known_limit": "The work to part is the strained film's, while the metal's surface energy is the unstrained one. The contact angle, the cap on the work of adhesion and any interface energy therefore mix the two, and may be biased where the strain changes the film's area by over 5%, as it does in this cell. The size of that bias wasn't calculated.", "warnings": ["This face's ending names its highest atoms, or an ionic crystal's highest cation, which needn't make up its whole outer plane.", "The pair was screened for reactions by a potential with no spin, which can miss this metal's."], "caution": "Some of these results are doubtful; see the notes after them.", "work_of_adhesion_J_per_m2": 4.5, "work_to_part_J_per_m2": 4.5, "work_to_part_before_sides_relax_J_per_m2": 5.12, "work_to_part_by_PET_MAD_J_per_m2": 4.39, "given_back_as_sides_relax_J_per_m2": {"film": 0.58, "ceramic": 0.04}, "contact_angle_degrees": 35, "metal_surface_energy_J_per_m2": 2.47, "ceramic_surface_energy_mean_of_both_faces_J_per_m2": 2.82, "first_layer_above_highest_ceramic_atom_angstrom": 1.29, "first_layer_to_nearest_ceramic_atom": {"Ni–Mo": {"least_angstrom": 2.57, "mean_angstrom": 2.87, "film_atoms": 12, "film_atoms_near_the_least": 8, "near_means_within_angstrom": 0.35}, "Ni–Si": {"least_angstrom": 2.22, "mean_angstrom": 2.28, "film_atoms": 12, "film_atoms_near_the_least": 12, "near_means_within_angstrom": 0.35}}, "in_the_top_angstrom_of_a_cell_of_the_bare_face": "3 Si", "area_angstrom2": 66.5, "film_principal_strains": [0.0689, -0.0038], "angle_as_laid_between_film_shortest_in_plane_bond_and_face_shortest_repeat_degrees": 0.0, "k_mesh": [5, 2, 1], "crystals": ["Mo₅Si₃ is indexed in I4/mcm, with a = 9.626 Å, c = 4.884 Å, as DFT relaxed it. It started from the Crystallography Open Database's entry 1537674, which PET-MAD relaxed first."], "structure_relaxed_by_PET_MAD": {"cell_angstrom": [[1.649, 4.597, 0.0], [-12.814, 4.597, 0.0], [0.0, 0.0, 30.863]], "elements": ["Mo", "Mo", "Mo", "Mo", "Si", "Si", "Mo", "Mo", "Mo", "Mo", "Mo", "Mo", "Mo", "Mo", "Si", "Si", "Si", "Si", "Mo", "Mo", "Mo", "Mo", "Si", "Si", "Mo", "Mo", "Mo", "Mo", "Si", "Si", "Si", "Si", "Mo", "Mo", "Mo", "Mo", "Si", "Si", "Mo", "Mo", "Mo", "Mo", "Mo", "Mo", "Mo", "Mo", "Si", "Si", "Si", "Si", "Mo", "Mo", "Mo", "Mo", "Si", "Si", "Mo", "Mo", "Mo", "Mo", "Si", "Si", "Si", "Si", "Ni", "Ni", "Ni", "Ni", "Ni", "Ni", "Ni", "Ni", "Ni", "Ni", "Ni", "Ni", "Ni", "Ni", "Ni", "Ni", "Ni", "Ni", "Ni", "Ni", "Ni", "Ni", "Ni", "Ni", "Ni", "Ni", "Ni", "Ni", "Ni", "Ni", "Ni", "Ni", "Ni", "Ni", "Ni", "Ni", "Ni", "Ni", "Ni", "Ni", "Ni", "Ni", "Ni", "Ni", "Ni", "Ni", "Ni", "Ni"], "positions_angstrom": [[-1.212, 3.029, 5.73], [-6.794, 7.626, 5.73], [-3.547, 3.866, 5.73], [-9.129, 8.463, 5.73], [-1.554, 5.746, 5.5], [-8.786, 5.746, 5.5], [-5.452, 1.956, 6.611], [-11.035, 6.553, 6.611], [0.694, 4.938, 6.611], [-6.537, 4.938, 6.611], [-2.796, 2.285, 7.953], [-8.378, 6.882, 7.953], [-1.962, 4.61, 7.953], [-9.193, 4.61, 7.953], [-0.226, 2.675, 7.956], [-5.808, 7.272, 7.956], [-4.532, 4.22, 7.956], [-10.115, 8.817, 7.956], [-0.942, 0.338, 9.276], [-6.524, 4.935, 9.276], [-3.816, 6.557, 9.277], [-11.048, 6.557, 9.277], [-3.203, 1.149, 10.231], [-8.786, 5.746, 10.231], [-3.667, 3.909, 10.335], [-9.249, 8.506, 10.335], [-1.091, 2.986, 10.335], [-8.322, 2.986, 10.335], [0.412, 1.149, 11.35], [-5.17, 5.746, 11.35], [1.237, 3.448, 11.35], [-5.995, 3.448, 11.35], [-1.932, 0.693, 12.368], [-7.517, 5.288, 12.365], [-4.471, 1.602, 12.363], [-10.054, 6.2, 12.367], [-2.378, 3.442, 12.475], [-9.613, 3.442, 12.476], [-4.636, 4.252, 13.392], [-11.867, 4.259, 13.399], [-0.117, 2.637, 13.397], [-7.353, 2.631, 13.392], [-1.964, 4.584, 14.8], [-9.202, 4.584, 14.802], [-2.783, 2.304, 14.803], [-8.374, 6.902, 14.805], [-1.034, 0.379, 14.763], [-6.63, 4.957, 14.753], [-5.363, 1.912, 14.752], [-10.945, 6.527, 14.764], [-0.142, 2.663, 16.127], [-7.388, 2.627, 16.107], [-4.612, 4.228, 16.108], [-10.185, 8.858, 16.133], [-2.378, 3.451, 17.309], [-9.609, 3.439, 17.31], [-4.448, 1.586, 17.129], [-10.028, 6.194, 17.141], [-1.959, 0.71, 17.138], [-7.547, 5.285, 17.131], [-11.555, 8.084, 18.131], [-6.025, 3.401, 18.091], [0.412, 1.2, 18.13], [-5.176, 5.69, 18.091], [-13.277, 7.448, 19.385], [-12.297, 9.678, 19.584], [-14.792, 9.268, 19.247], [-17.123, 8.672, 19.344], [-13.962, 11.46, 19.25], [-16.466, 11.042, 19.573], [-18.89, 11.869, 19.351], [-21.204, 11.426, 19.242], [-17.883, 14.114, 19.58], [-20.306, 13.806, 19.243], [-9.816, 8.767, 19.345], [-9.161, 11.111, 19.579], [-11.824, 7.511, 21.427], [-10.83, 9.761, 21.418], [-13.601, 9.223, 21.438], [-16.04, 8.878, 21.402], [-12.706, 11.502, 21.415], [-15.148, 11.156, 21.443], [-17.919, 10.663, 21.391], [-20.421, 10.496, 21.446], [-16.94, 12.898, 21.394], [-19.512, 12.764, 21.409], [-22.079, 12.312, 21.398], [-21.188, 14.573, 21.436], [-10.437, 6.853, 23.362], [-9.613, 9.152, 23.362], [-12.161, 8.768, 23.362], [-14.709, 8.385, 23.362], [-11.336, 11.067, 23.362], [-13.884, 10.684, 23.362], [-16.432, 10.301, 23.362], [-18.98, 9.918, 23.362], [-15.607, 12.599, 23.362], [-18.155, 12.216, 23.362], [-20.703, 11.833, 23.362], [-19.879, 14.131, 23.362], [-13.285, 7.875, 25.363], [-12.46, 10.173, 25.363], [-15.008, 9.79, 25.363], [-17.556, 9.407, 25.363], [-14.184, 12.088, 25.363], [-16.732, 11.705, 25.363], [-19.279, 11.322, 25.363], [-21.827, 10.939, 25.363], [-18.455, 13.621, 25.363], [-21.003, 13.238, 25.363], [-10.737, 8.258, 25.363], [-9.912, 10.556, 25.363]]}, "structure_relaxed_by_DFT": {"cell_angstrom": [[1.649, 4.597, 0.0], [-12.814, 4.597, 0.0], [0.0, 0.0, 30.863]], "elements": ["Mo", "Mo", "Mo", "Mo", "Si", "Si", "Mo", "Mo", "Mo", "Mo", "Mo", "Mo", "Mo", "Mo", "Si", "Si", "Si", "Si", "Mo", "Mo", "Mo", "Mo", "Si", "Si", "Mo", "Mo", "Mo", "Mo", "Si", "Si", "Si", "Si", "Mo", "Mo", "Mo", "Mo", "Si", "Si", "Mo", "Mo", "Mo", "Mo", "Mo", "Mo", "Mo", "Mo", "Si", "Si", "Si", "Si", "Mo", "Mo", "Mo", "Mo", "Si", "Si", "Mo", "Mo", "Mo", "Mo", "Si", "Si", "Si", "Si", "Ni", "Ni", "Ni", "Ni", "Ni", "Ni", "Ni", "Ni", "Ni", "Ni", "Ni", "Ni", "Ni", "Ni", "Ni", "Ni", "Ni", "Ni", "Ni", "Ni", "Ni", "Ni", "Ni", "Ni", "Ni", "Ni", "Ni", "Ni", "Ni", "Ni", "Ni", "Ni", "Ni", "Ni", "Ni", "Ni", "Ni", "Ni", "Ni", "Ni", "Ni", "Ni", "Ni", "Ni", "Ni", "Ni", "Ni", "Ni"], "positions_angstrom": [[-1.212, 3.029, 5.73], [-6.794, 7.626, 5.73], [-3.547, 3.866, 5.73], [-9.129, 8.463, 5.73], [-1.554, 5.746, 5.5], [-8.786, 5.746, 5.5], [-5.452, 1.956, 6.611], [-11.035, 6.553, 6.611], [0.694, 4.938, 6.611], [-6.537, 4.938, 6.611], [-2.796, 2.285, 7.953], [-8.378, 6.882, 7.953], [-1.962, 4.61, 7.953], [-9.193, 4.61, 7.953], [-0.226, 2.675, 7.956], [-5.808, 7.272, 7.956], [-4.532, 4.22, 7.956], [-10.115, 8.817, 7.956], [-0.942, 0.338, 9.276], [-6.524, 4.935, 9.276], [-3.816, 6.557, 9.277], [-11.048, 6.557, 9.277], [-3.203, 1.149, 10.231], [-8.786, 5.746, 10.231], [-3.667, 3.909, 10.335], [-9.249, 8.506, 10.335], [-1.091, 2.986, 10.335], [-8.322, 2.986, 10.335], [0.412, 1.149, 11.35], [-5.17, 5.746, 11.35], [1.237, 3.448, 11.35], [-5.995, 3.448, 11.35], [-1.915, 0.693, 12.354], [-7.502, 5.291, 12.349], [-4.484, 1.614, 12.348], [-10.07, 6.212, 12.354], [-2.373, 3.454, 12.478], [-9.611, 3.455, 12.479], [-4.634, 4.265, 13.371], [-11.868, 4.267, 13.382], [-0.115, 2.646, 13.383], [-7.351, 2.645, 13.372], [-1.963, 4.597, 14.774], [-9.201, 4.597, 14.775], [-2.776, 2.325, 14.773], [-8.369, 6.923, 14.775], [-1.039, 0.396, 14.754], [-6.632, 4.984, 14.735], [-5.35, 1.932, 14.733], [-10.936, 6.538, 14.753], [-0.15, 2.68, 16.109], [-7.39, 2.667, 16.077], [-4.588, 4.258, 16.074], [-10.172, 8.867, 16.111], [-2.369, 3.486, 17.285], [-9.599, 3.47, 17.284], [-4.416, 1.614, 17.099], [-9.999, 6.208, 17.126], [-1.97, 0.741, 17.126], [-7.552, 5.327, 17.105], [-11.545, 8.104, 18.087], [-5.997, 3.454, 18.025], [0.421, 1.219, 18.087], [-5.155, 5.741, 18.027], [-13.291, 7.484, 19.333], [-12.309, 9.714, 19.555], [-14.801, 9.319, 19.271], [-17.132, 8.752, 19.347], [-13.981, 11.521, 19.266], [-16.46, 11.12, 19.543], [-18.861, 11.921, 19.305], [-21.176, 11.461, 19.259], [-17.859, 14.165, 19.55], [-20.289, 13.841, 19.263], [-9.801, 8.79, 19.32], [-9.146, 11.133, 19.557], [-11.877, 7.419, 21.438], [-10.868, 9.665, 21.431], [-13.578, 9.2, 21.441], [-16.034, 8.838, 21.42], [-12.695, 11.486, 21.409], [-15.162, 11.123, 21.449], [-17.92, 10.675, 21.374], [-20.442, 10.451, 21.452], [-16.936, 12.909, 21.388], [-19.538, 12.72, 21.413], [-22.103, 12.29, 21.403], [-21.229, 14.552, 21.442], [-10.434, 6.836, 23.372], [-9.61, 9.134, 23.372], [-12.158, 8.751, 23.372], [-14.706, 8.368, 23.372], [-11.333, 11.049, 23.372], [-13.881, 10.666, 23.372], [-16.429, 10.283, 23.372], [-18.977, 9.9, 23.372], [-15.604, 12.581, 23.372], [-18.152, 12.198, 23.372], [-20.7, 11.815, 23.372], [-19.876, 14.114, 23.372], [-13.282, 7.857, 25.374], [-12.457, 10.155, 25.374], [-15.005, 9.772, 25.374], [-17.553, 9.389, 25.374], [-14.181, 12.071, 25.374], [-16.729, 11.688, 25.374], [-19.276, 11.305, 25.374], [-21.824, 10.922, 25.374], [-18.452, 13.603, 25.374], [-21.0, 13.22, 25.374], [-10.734, 8.24, 25.374], [-9.909, 10.538, 25.374]]}, "notes_on_the_results": {"warnings": ["The first layer's atoms have moved sideways against one another by 0.6 Å in rms, so that layer has turned or rearranged under the rest of the film, and the results are for that structure. In PET-MAD this placing takes 4.39 J/m² to part, against a median of 4.39 for all 16.", "By PET-MAD's energies of known phases, these two would react, by 0.19 eV an atom. This is their contact before any new phase has grown."]}, "run_times": ["search of a film's placings with PET-MAD (112 atoms): 138 s on 16 vCPUs (AMD EPYC).", "r²SCAN+rVV10 relaxation of a slab (112 atoms): 367 s on 60 vCPUs (Intel Xeon).", "r²SCAN+rVV10 relaxation of a slab, 4 runs (48 to 64 atoms): 62 to 2,594 s each on 16 vCPUs (Intel Xeon)."]}